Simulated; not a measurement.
{"formula": "LaYS2F2", "space_group": "P4mm", "property": "Raman spectrum", "method": {"name": "harmonic modes at Γ, from force constants, Born charges and Raman tensors by perturbation theory in r²SCAN, with Placzek's formula for a powder's areas at 532 nm and 300 K, off resonance", "program": "The DFT code, with our own scripts for the modes, their symmetries and their areas", "known_error": "In our tests on 40 insulators, half of 110 measured Raman lines were met within 1.4%, and nine in ten within 7%; the line of largest area was the one that is measured strongest in 8 of 10 crystals (whose spectra we took from memory), and no efficiency was set against a measured one."}, "notes": ["Strongest means of largest area. Widths aren't calculated, and a narrow line may stand taller.", "Only a few kinds of bond are examined in naming a mode's motion, so it may also stretch others.", "Stability away from Γ wasn't calculated.", "The remaining notes are on the crystal's structure and ground state.", "The gap in r²SCAN is typically 20 to 30% too narrow, by our tests."], "caution": "Some of these results are doubtful; see the notes after them.", "values": {"lines_allowed_by_symmetry": 10, "strongest_line_cm-1": 256, "strongest_line_percent_of_area": 30, "strongest_line_efficiency_1e-9_per_cm_per_sr": 110, "total_efficiency_1e-9_per_cm_per_sr": 350, "lines": [{"frequency_cm-1": 94, "symmetry": "E", "area_percent_of_strongest": 5, "kinetic_energy_and_motion": "Y 60%, La 34%"}, {"frequency_cm-1": 179, "symmetry": "E", "area_percent_of_strongest": 22, "kinetic_energy_and_motion": "F 83%; stretches Y–F"}, {"frequency_cm-1": 186, "symmetry": "A1", "area_percent_of_strongest": 85, "kinetic_energy_and_motion": "Y 63%, La 35%"}, {"frequency_cm-1": 193, "symmetry": "E", "area_percent_of_strongest": 18, "kinetic_energy_and_motion": "S 80%"}, {"frequency_cm-1": 194, "symmetry": "A1", "area_percent_of_strongest": 5, "kinetic_energy_and_motion": "S 47%, F 22%, La 22%"}, {"frequency_cm-1": 243, "symmetry": "E", "area_percent_of_strongest": 49, "kinetic_energy_and_motion": "S 90%"}, {"frequency_cm-1": 256, "symmetry": "B1", "area_percent_of_strongest": 100, "kinetic_energy_and_motion": "F 100%; stretches La–F and Y–F"}, {"frequency_cm-1": 267, "symmetry": "A1", "area_percent_of_strongest": 23, "kinetic_energy_and_motion": "S 98%"}, {"frequency_cm-1": 308, "symmetry": "E", "area_percent_of_strongest": 24, "kinetic_energy_and_motion": "F 95%; stretches La–F"}, {"frequency_cm-1": 352, "symmetry": "A1", "area_percent_of_strongest": 2, "kinetic_energy_and_motion": "F 65%, S 35%"}], "optical_modes_by_where_symmetry_allows_them": {"Raman": "B1", "Raman and infrared": "4A1 + 5E"}, "mean_electronic_permittivity": 5.28}, "structure": {"cell": {"a": 3.919, "c": 6.918}, "sites": [["La", "1a", 0, 0, 0], ["Y", "1b", 0.5, 0.5, 0.4581], ["S", "1a", 0, 0, 0.5713], ["S", "1b", 0.5, 0.5, 0.8659], ["F", "2c", 0.5, 0, 0.2359]], "relaxed_in": "r²SCAN", "starting_structure": "a calculated one from the Open Quantum Materials Database"}, "ground_state": {"method": "r²SCAN", "program": "dft", "energy_above_hull_meV_per_atom": 32, "magnetic_order": "none"}, "notes_on_the_results": {"notes": ["The line at 186 cm⁻¹ is 85% as strong as the strongest, so a small error could make them change places.", "In the vibration at 256 cm⁻¹, with the largest move of an atom taken as 0.1 Å, the first-order changes of length include −0.06 to +0.06 Å for Y–F (2.49 Å long) and −0.06 to +0.06 Å for La–F (2.55 Å long).", "For the three strongest lines, the sites with at least 15% of the kinetic energy are: F (100%) in the B1 line at 256 cm⁻¹; Y (63%) and La (35%) in the A1 line at 186 cm⁻¹; S2 (76%) in the E line at 243 cm⁻¹. An element's sites are numbered in the structure's order.", "With a least direct gap of only 1.78 eV in r²SCAN, the Raman strengths are rough, and in our test a gap of 1.2 eV gave ZnO the wrong strongest line. They grow fast as a gap narrows, so any error in the gap shows in them, and a laser of 2.33 eV that is near the real gap, or above it, gives other strengths, by resonance.", "Polar modes are given at their transverse frequencies, with only the Raman area that is scattered within about 15 cm⁻¹ of those. Their longitudinal and oblique waves scatter at other frequencies, up to 413 cm⁻¹, and are left out of the lines, the total and the shares."]}, "run_times": {"this_property": ["r²SCAN DFPT Γ-point phonons, permittivity and Born charges with their ground state (6 atoms, 128 k-points, further k-points of its own for the field's response): 78 s on 4 vCPUs (Intel Xeon).", "r²SCAN DFPT Raman tensors and χ⁽²⁾ with their ground state (6 atoms, 144 k-points, 405-point k-mesh for the density and further k-points of its own for the field's response): 45 s on 16 vCPUs (Intel Xeon).", "Together these used 17 vCPU-minutes."]}}